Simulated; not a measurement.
{"formula": "YNiCu2Zn", "space_group": "Imm2", "property": "electric field gradients and quadrupole couplings", "method": {"name": "r²SCAN", "program": "our DFT code", "known_error": "In our tests on 74 crystals, 83 quadrupole couplings of various elements lay typically 10% from the measured ones, and within 25% four times in five, though small ones can be far off."}, "notes": ["The gradients are for atoms at rest. Vzz is the tensor's principal value of largest size. A coupling is the size of eQVzz/h, for the isotope's tabulated quadrupole moment Q (Stone, IAEA, INDC(NDS)-0833, 2021). A site's number counts its element's sites in the structure's order.", "The gradient at Ni is less sure than the known error says. In our repeats of gradients over 0.3 × 10²¹ V/m² that passed our other checks, our DFT code's and VASP's sizes differed by over a quarter at 17 of 48 sites of Ni and 12 of 44 of Ir, against 4% of all others."], "caution": "Some of these results are doubtful; see the notes after them.", "values": {"sites": {"Y": {"Vzz_1e21_V_per_m2": 6.49, "asymmetry": 0.04}, "Ni": {"Vzz_1e21_V_per_m2": -2.54, "asymmetry": 0.22, "isotope": "61Ni", "quadrupole_coupling_size_MHz": 9.95, "highest_NQR_line_MHz": 5.02}, "Cu1": {"Vzz_1e21_V_per_m2": -3.4, "asymmetry": 0.14, "Vzz_axis": "along c (towards a neighbouring Ni)", "isotope": "63Cu", "quadrupole_coupling_size_MHz": 18.1, "highest_NQR_line_MHz": 9.07}, "Cu2": {"Vzz_1e21_V_per_m2": 0.69, "asymmetry": 0.57, "Vzz_axis": "along a", "isotope": "63Cu", "quadrupole_coupling_size_MHz": 3.68, "highest_NQR_line_MHz": 1.94}, "Zn": {"Vzz_1e21_V_per_m2": 1.28, "asymmetry": 0.82, "isotope": "67Zn", "quadrupole_coupling_size_MHz": 3.78, "highest_NQR_line_MHz": 1.03}}}, "structure": {"cell": {"a": 3.809, "b": 3.842, "c": 10.708}, "sites": [["Y", "2a", 0, 0, 0], ["Ni", "2a", 0, 0, 0.3973], ["Cu", "2a", 0, 0, 0.6166], ["Cu", "2b", 0, 0.5, 0.2599], ["Zn", "2b", 0, 0.5, 0.7582]], "relaxed_in": "r²SCAN", "starting_structure": "a calculated one from the Alexandria database"}, "ground_state": {"method": "r²SCAN", "program": "our DFT code", "energy_above_hull_meV_per_atom": 81, "magnetic_order": "none"}, "notes_on_the_results": {"notes": ["By Löwdin's projections, Cu1's d orbitals hold 9.76 electrons, and dxy + dx²−y² − (dxz + dyz)/2 − dz² is +0.01, with z along the axis of Vzz; Cu2's d orbitals hold 9.78 electrons, and dxy + dx²−y² − (dxz + dyz)/2 − dz² is −0.01, with z along the axis of Vzz. These counts move charge from anions to cations, so they compare only between sites with like neighbours, and to about 0.03 electron. A positive imbalance makes Vzz more positive, but uneven p orbitals, which aren't counted, often outweigh it.", "At Y, Ni and Zn, a coarser mesh of k-points may change the gradient by up to a quarter, or by 0.04 × 10²¹ V/m² where it is small.", "Where the asymmetry is near 1, Vzz's sign and axis say little."]}, "run_times": {"this_property": ["Our DFT code, r²SCAN single point with electric field gradients (5 atoms, 5,400 k-points): 34 s on 16 vCPUs (AMD EPYC).", "Our DFT code, r²SCAN single point with electric field gradients (5 atoms, 2,304 k-points): 72 s on 4 vCPUs (AMD EPYC).", "Our DFT code, r²SCAN single point (5 atoms, 1,125 k-points): 59 s on 4 vCPUs (AMD EPYC).", "Together these used 18 vCPU-minutes."]}}